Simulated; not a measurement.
{"formula": "Nb14MoIr", "space_group": "P4/mmm", "property": "Bader charges", "method": {"name": "r²SCAN, with Bader's analysis of the density", "program": "our DFT code", "known_error": "In our tests on over 100 crystals, our DFT code's and VASP's mean charges of an element differed by 0.01 e in the median, and by about 0.3 e at most, in perchlorates, where our DFT code's match a calculation with all the electrons."}, "notes": ["Sites are numbered by element in the order of the structure's list, and are given only where an element's atoms differ by 0.05 e or more.", "A Bader charge is not an oxidation state: in a salt it's usually smaller, and in an alloy it also counts how the atoms share the space.", "Our own script averages the atoms' charges, and gives any maximum of the density on a bond between two like atoms of a non-metal or metalloid to those atoms.", "Electrons between the atoms, as in an electride, count as an atom's unless the density has a maximum there.", "The values leave out spin–orbit coupling."], "structure": {"cell": {"a": 6.527, "c": 6.567}, "sites": [["Nb", "1a", 0, 0, 0], ["Nb", "1c", 0.5, 0.5, 0], ["Nb", "2e", 0, 0.5, 0.5], ["Nb", "2f", 0, 0.5, 0], ["Nb", "8r", 0.2496, 0.2496, 0.2545], ["Mo", "1b", 0, 0, 0.5], ["Ir", "1d", 0.5, 0.5, 0.5]], "relaxed_in": "r²SCAN", "starting_structure": "a calculated one from the Alexandria database"}, "values": {"mean_charges_e": {"Nb": 0.19, "Mo": -0.7, "Ir": -1.96}, "charges_of_unlike_sites_e": {"Nb1": -0.03, "Nb2": 0.08, "Nb3": 0.14, "Nb4": 0.04, "Nb5": 0.28}, "mean_basin_volumes_Å3": {"Nb": 16.9, "Mo": 19.2, "Ir": 23.3}}, "ground_state": {"method": "r²SCAN", "program": "our DFT code", "energy_above_hull_meV_per_atom": 3, "magnetic_order": "none"}, "run_times": {"this_property": ["Our DFT code, r²SCAN single point with Bader charges (16 atoms, 700 k-points): 29 s on 16 vCPUs (AMD EPYC)."]}}